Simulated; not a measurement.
{"formula": "TlFeCr2O8", "space_group": "C2/m", "property": "orbital make-up of the electronic states", "method": {"name": "r²SCAN+U (U = 2.5 eV on Fe and 1 eV on Cr), with Löwdin's projections of the states", "program": "our DFT code", "known_error": "In our tests on eleven compounds of Cr to Ni, VASP's U, which acts on other orbitals than our DFT code's, gave the d states 1 to 9 points more of the valence edge, in one made the lowest empty state another band's, and moved the d states' centre up by up to 0.4 eV and the anion's p down by up to 0.6 in the five where those were compared, while another choice of orbitals often changes a share by 10 to 60% of itself."}, "notes": ["Our DFT code projects the states on free atoms' orbitals, made orthogonal by Löwdin's method, and our own script averages over energy, so counts and shares are approximate.", "A shell's centre is the mean energy of the middle 80% of its filled states, over all its element's atoms, and its marks are the means around their 10% and 90% points. Its count includes its share of the bonds, so a formally empty shell has one too.", "What a shell has below the lowest energy that is counted, as in the 2s bands of N, O and F, is left out, so its count can be short.", "Energies are from the valence-band top, and states are counted down to −12 eV, or −17 for Tl 6s. A shell may have gaps between its marks, so its centre is a mean and needn't be a level. Weight in a distant band can pull a mark far out, and the centre too.", "The U lowers the filled states of the shell that it acts on and raises the empty ones, so these figures depend on its size.", "The shares of the highest filled and the lowest empty state are means over any states that are degenerate with them. Those within 0.3 eV can differ, since a flatter band nearby can outweigh that state.", "The rest of the states lies in shells that aren't named, such as most elements' outer s, or in no orbital, as between the atoms. Most metals' empty p shells aren't projected on, so their neighbours' counts and shares take in part of that weight.", "These states are calculated without spin–orbit coupling, which would split Tl 6p.", "The remaining notes are on the crystal's structure and ground state.", "In our tests on oxides, the gap in r²SCAN with a U missed measured ones by 0.5 eV on average, and was about as often too wide as too narrow.", "r²SCAN+U can choose the wrong magnetic order, or give one to a crystal that really has none."], "caution": "The crystal's structure or ground state is in some doubt; see the notes after the results.", "structure": {"cell": {"a": 8.698, "b": 5.509, "c": 7.824, "beta": 95.3}, "sites": [["Tl", "2a", 0, 0, 0], ["Fe", "2c", 0, 0, 0.5], ["Cr", "4i", 0.3746, 0, 0.7041], ["O", "4i", 0.2263, 0, 0.5592], ["O", "4i", 0.321, 0, 0.8943], ["O", "8j", 0.02, 0.2517, 0.3198]], "relaxed_in": "r²SCAN+U (U = 2.5 eV on Fe and 1 eV on Cr)", "starting_structure": "a calculated one from the Materials Project"}, "values": {"filled_shells": {"Tl 6s": {"electrons_per_atom": 1.9, "centre_eV": -1.7, "lower_mark_eV": -4.4, "upper_mark_eV": -0.1}, "Tl 6p": {"electrons_per_atom": 0.4, "centre_eV": -2.74, "lower_mark_eV": -4.4, "upper_mark_eV": -0.9}, "Fe 3d": {"electrons_per_atom": 5.6, "centre_eV": -5.61, "lower_mark_eV": -6.8, "upper_mark_eV": -1.6}, "Cr 3d": {"electrons_per_atom": 3.9, "centre_eV": -3.71, "lower_mark_eV": -4.9, "upper_mark_eV": -2.2}, "O 2p": {"electrons_per_atom": 4.7, "centre_eV": -2.3, "lower_mark_eV": -4.6, "upper_mark_eV": -0.4}}, "shares_within_0.3_eV_of_the_valence_band_top_percent": {"O 2p": 77, "Tl 6s": 13, "Fe 3d": 5, "Cr 3d": 3, "the rest": 2}, "shares_within_0.3_eV_of_the_conduction_band_bottom_percent": {"Fe 3d": 44, "Cr 3d": 34, "O 2p": 18, "Tl 6p": 1, "the rest": 3}, "shares_of_the_highest_filled_state_percent": {"O 2p": 67, "Tl 6s": 26, "Cr 3d": 3, "Fe 3d": 2, "the rest": 2}, "shares_of_the_lowest_empty_state_percent": {"Fe 3d": 49, "Cr 3d": 32, "O 2p": 15, "Tl 6p": 1, "the rest": 2}}, "ground_state": {"method": "r²SCAN+U", "program": "our DFT code", "energy_above_hull_meV_per_atom": 0, "magnetic_order": "antiferromagnetic"}, "notes_on_the_results": {"notes": ["The remaining notes are on the crystal's structure and ground state.", "Learned potentials relaxed some other structures of this formula and put them higher, and DFT didn't calculate them, so one may still be lower."]}, "run_times": {"this_property": ["Our DFT code, r²SCAN+U single point with density of states (24 atoms, 100 k-points, 847-point k-mesh for the density of states, spin-polarised): 5.1 min on 16 vCPUs (AMD EPYC)."]}}